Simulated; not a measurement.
{"formula": "Li5CuF8", "space_group": "R-3m", "property": "band gap", "method": {"name": "HSE06, without phonons or spin–orbit coupling", "program": "dft", "known_error": "In our tests on 44 magnetic insulators of 3d metals, HSE06 missed the measured gap, mostly an edge of absorption, by 0.7 eV on average, and was usually too wide."}, "notes": ["Whether the gap is direct is judged in the zone of the magnetic cell, which is twice as large as the crystal's primitive cell and folds its bands.", "Excitations within a partly filled d shell can absorb light far below this gap.", "The remaining notes are on the crystal's structure and ground state.", "r²SCAN can choose the wrong magnetic order, or give one to a crystal that really has none."], "caution": "The crystal's structure or ground state is in some doubt; see the notes after the results.", "structure": {"cell": {"a": 5.709, "c": 14.452}, "sites": [["Li", "6c", 0, 0, 0.359], ["Li", "9d", 0.5, 0, 0.5], ["Cu", "3a", 0, 0, 0], ["F", "6c", 0, 0, 0.2338], ["F", "18h", 0.1545, 0.8455, 0.0772]], "relaxed_in": "r²SCAN", "starting_structure": "a calculated one from the Materials Project"}, "values": {"band_gap_eV": 3.58, "gap_type": "indirect", "least_direct_gap_eV": 3.7}, "ground_state": {"method": "r²SCAN", "program": "dft", "energy_above_hull_meV_per_atom": 9, "band_gap_eV": 1.87, "magnetic_order": "antiferromagnetic"}, "notes_on_the_results": {"notes": ["The remaining notes are on the crystal's structure and ground state.", "Learned potentials relaxed some other structures of this formula and put them higher, and DFT didn't calculate them, so one may still be lower."]}, "run_times": {"this_property": ["HSE06 single point with band energies (28 atoms, 24 k-points, bands at 5 k-points, spin-polarised): 57 s on 16 vCPUs (AMD EPYC)."]}}